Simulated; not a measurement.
{"formula": "Eu2AuGe3", "space_group": "Fmmm", "property": "Mössbauer parameters", "of": {"nucleus": "151Eu"}, "method": {"name": "r²SCAN", "program": "dft", "known_error": "In our tests its isomer shifts missed 26 measured ones by 1.3 mm/s on average, of a range of 14."}, "notes": ["The parameters are for atoms at rest. Velocities are for the γ ray of 21.54 keV. The coupling is eQVzz, for the ground level's tabulated quadrupole moment Q of +903 mb (Stone, IAEA, INDC(NDS)-0833, 2021). A site's number counts its element's sites in the structure's order.", "The isomer shift is against EuF₃, from the density at the nucleus by a straight line that is fitted to the measured shifts of 26 sites. It spreads the shifts of Eu(II) about half as widely again as they are measured. For Eu(III) it has held only in oxides and a fluoride. Beside Cl and Br, r²SCAN left that ion partly divalent, and its shift 4 mm/s too low. We haven't compared this nucleus's calculated couplings with measured ones.", "Spin–orbit coupling is left out, which can move the gradients at and beside Eu and Au. In our tests it moved some heavy elements' by next to nothing, and Bi's in Bi₂Se₃ by over half.", "The gradients are those of the magnetic state, whose order, uneven filling of the orbitals or slight distortion can give a site a gradient or an asymmetry that the structure's symmetry forbids.", "In a metal, Eu that is really trivalent or of intermediate valence can come out too nearly divalent, with a shift that is several mm/s too low.", "The remaining notes are on the crystal's structure and ground state.", "r²SCAN puts Eu's filled 4f levels too high, which narrows the gap of a compound of divalent Eu or closes it, and its volume can be 5% too small.", "r²SCAN can choose the wrong magnetic order in a metal."], "caution": "The crystal's structure or ground state is in some doubt; see the notes after the results.", "structure": {"cell": {"a": 8.589, "b": 8.865, "c": 14.85}, "sites": [["Eu", "8f", 0.25, 0.25, 0.25], ["Eu", "8h", 0, 0.2466, 0], ["Au", "8i", 0, 0, 0.3335], ["Ge", "8i", 0, 0, 0.1648], ["Ge", "16n", 0.2483, 0, 0.0824]], "relaxed_in": "r²SCAN", "starting_structure": "a measured one from the Crystallography Open Database"}, "values": {"sites": {"Eu1": {"isomer_shift_mm_per_s": -10.3, "quadrupole_coupling_mm_per_s": 1.83, "Vzz_1e21_V_per_m2": 1.46, "asymmetry": 0.21, "Vzz_axis": "along c"}, "Eu2": {"isomer_shift_mm_per_s": -10.3, "quadrupole_coupling_mm_per_s": -1.54, "Vzz_1e21_V_per_m2": -1.22, "asymmetry": 0.01, "Vzz_axis": "along c"}}, "mean_isomer_shift_mm_per_s": -10.3}, "ground_state": {"method": "r²SCAN", "program": "dft", "energy_above_hull_meV_per_atom": 0, "magnetic_order": "ferromagnetic", "kind_of_order_is_decided_in_this_method": false}, "notes_on_the_results": {"notes": ["At Eu2, a coarser mesh of k-points changes the quadrupole coupling by 0.09 mm/s.", "No hyperfine field is given, since in our tests at Eu and Gd its contact part was 3 to 8 times the whole measured field.", "The remaining notes are on the crystal's structure and ground state.", "The magnetic order is undecided, since the lowest states are too close to rank with confidence.", "Spin–orbit coupling takes the ground state's density of states at the Fermi level from 0.43 to 0.91 per eV per atom. So large a change may come from a sharp peak, and is then unreliable."]}, "run_times": {"this_property": ["r²SCAN single point with electric field gradients, 2 runs (12 atoms, spin-polarised): 60 s (360 k-points) and 1.7 min (720 k-points) on 16 vCPUs (AMD EPYC)."]}}